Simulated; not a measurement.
{"reaction": "Pd(allyl)2 → Pd(allyl) + allyl", "what": "Loss of allyl from bis(allyl)palladium as a radical, in the gas", "ligands": {"allyl": "allyl"}, "about": "Each species is calculated as one uncharged molecule in vacuum, in its lowest form found, whatever its form in a real solid, liquid or vapour. Molecules are chosen to fill series, and some have never been made.", "series": ["Loss of allyl from M(allyl)2 as a radical, in the gas", "Loss of X from Pd(allyl)X as a radical, in the gas", "Loss of X from PdX2 as a radical, in the gas", "Loss of allyl from Pd(allyl)Z as a radical, in the gas"], "method": {"program": "The DFT code, in Gaussian basis sets, with all electrons and scalar relativity (X2C).", "structures": "Shapes, conformers and spins were searched with the learned potential OrbMol-v2. The lowest few of each spin were then relaxed in PBE0-D3(BJ), which also gave the harmonic vibrations. That used x2c-TZVPPall on C and H, and the energies' basis on other atoms.", "energies": "Single points on those structures, each with a search for lower electronic states, in x2c-TZVPPall (quadruple zeta from K on) with added diffuse functions, and with no counterpoise correction. Open shells are unrestricted, and so is a singlet where that lowers it. Each species has the spin that is lowest in ωB97M-V, which is the main method. ωB97M(2) is a double hybrid. Its second-order term can fail badly for a partly filled d shell, above all in the first row.", "CCSD(T)": "On restricted Hartree–Fock orbitals, in x2c-TZVPPall, plus MP2's change on going to x2c-QZVPPall with added diffuse functions. Hf to Hg instead have cc-pwCVTZ-PP and cc-pwCVQZ-PP, with core potentials. The valence is correlated, with any shells just under it, and the rest is frozen. It isn't extrapolated to a complete basis. Where CCSD(T)'s reference wasn't Hartree–Fock's lowest determinant, both runs of MP2 kept that reference, by maximum overlap. ", "thermal_terms": "An ideal gas at 1 bar, of rigid rotors with PBE0-D3(BJ)'s unscaled harmonic vibrations. The entropy of modes under about 100 cm⁻¹ is damped by Grimme's formula. Only one conformer counts, so entropies and free energies of floppy molecules are rough. All the methods share these terms, and the spin–orbit shift.", "charges_and_bond_orders": "Intrinsic charges and spin populations come from the DFT code's own form of intrinsic atomic orbitals, and bond orders are Wiberg–Mayer indices in similar orbitals.", "spin_orbit_coupling": "Its shift is that of self-consistent two-component PBE0, in a triple-zeta basis with spin–orbit core potentials on heavy atoms. A light degenerate radical has its first-order lowering instead, and a free F, Cl or Br atom has its hydride's shift plus that lowering (an atom's from the DFT code's built-in PBE atom)."}, "check_against_measurements": "This reaction counts as unchecked, as the check had too few cases like it. On 30 measured transition metals' bond enthalpies (nearly all to F, Cl or methyl, and none of them to Zr or Hf), ωB97M-V is off by a mean of 18 kJ/mol (4.8%), and passes the marks that were set beforehand.", "check_of_the_search": "Of 139 random reactions that were searched again, with 2.5 times the effort and other random starts, 0 of 263 species and 2 of 32 saddles came out over 4 kJ/mol lower. The largest fall in a barrier was 41 kJ/mol (13%). The reaction enthalpies moved by a mean of 0.1 kJ/mol (0.04%). That leaves out 1 whose repeat hadn't ended.", "doubts": ["Some of these results are doubtful; see the notes after them."], "products_less_reactants": {"enthalpy_at_298_K_kJ_per_mol": {"ωB97M-V": 285.1, "PBE0-D3(BJ)": 288.9, "r²SCAN-D4": 295.9, "ωB97M(2)": 321.7, "CCSD(T)": 321.5}, "agreement": "The 5 values agree on its sign. They span 37 kJ/mol, or 13% of ωB97M-V's.", "its_parts_kJ_per_mol": {"ωB97M-V electronic energy": 298.5, "spin–orbit shift": 0.1, "PBE0-D3(BJ) zero-point energy": -17.5, "heating to 298 K": 4.0}, "PBE0-D3(BJ)_entropy_at_298_K_J_per_mol_K": 208, "ωB97M-V_Gibbs_energy_at_1_bar_kJ_per_mol": {"298 K": 223, "500 K": 181, "700 K": 139}, "D3(BJ)_dispersion's_part_of_PBE0's_value_kJ_per_mol": 11.8}, "the_broken_bond_in_PBE0-D3(BJ)": {"ligand": "allyl", "binds": "by 3 of its 3 possible donor atoms", "distances_Å": {"Pd–C": [2.126, 2.17, 2.17]}, "sum_of_those_bonds'_orders": 0.99, "ligand's_intrinsic_charge_e": -0.31, "ligand's_Bader_charge_e": -0.16, "electronic_energy_to_part_the_unrelaxed_fragments_kJ_per_mol": 341, "their_relaxation_afterwards_kJ_per_mol": {"the rest": -6, "the ligand": -32}}, "ceilings_on_the_rate": {"method": "A rough ceiling, as no path was searched: the equilibrium constant, times the rate at which the two products would rejoin if every collision of hard spheres 5 Å across did so, and at most kT/h. A barrier to rejoining, a change of spin or the need to line up makes the real rate lower, perhaps by powers of ten. It's the forward rate alone, in the high-pressure limit, so a small molecule at a reactor's pressure can be far slower, and a surface far faster. The rates aren't checked against measurements, and an error of 10 kJ/mol changes one 8-fold at 300 °C. The methods share their entropies, whose error can be tenfold too, and isn't in the spread.", "200 °C": {"log10_of_the_rate_per_s": {"ωB97M-V": -10.7, "PBE0-D3(BJ)": -11.2, "r²SCAN-D4": -11.9, "ωB97M(2)": -14.8, "CCSD(T)": -14.8}, "spread_across_methods_in_powers_of_ten": 4.0, "in_ωB97M-V": {"set_by": "the products' parting", "ΔH_kJ_per_mol": 284, "log10_of_the_prefactor_of_exp(−ΔH/RT)_per_s": 20.7}}, "300 °C": {"log10_of_the_rate_per_s": {"ωB97M-V": -5.3, "PBE0-D3(BJ)": -5.6, "r²SCAN-D4": -6.3, "ωB97M(2)": -8.6, "CCSD(T)": -8.6}, "spread_across_methods_in_powers_of_ten": 3.3, "in_ωB97M-V": {"set_by": "the products' parting", "ΔH_kJ_per_mol": 284, "log10_of_the_prefactor_of_exp(−ΔH/RT)_per_s": 20.6}}, "400 °C": {"log10_of_the_rate_per_s": {"ωB97M-V": -1.5, "PBE0-D3(BJ)": -1.8, "r²SCAN-D4": -2.3, "ωB97M(2)": -4.3, "CCSD(T)": -4.3}, "spread_across_methods_in_powers_of_ten": 2.8, "in_ωB97M-V": {"set_by": "the products' parting", "ΔH_kJ_per_mol": 283, "log10_of_the_prefactor_of_exp(−ΔH/RT)_per_s": 20.5}}}, "species": [{"species": "Pd(allyl)2", "name": "bis(allyl)palladium", "formula": "C6H10Pd", "spin": "singlet", "spins_tried": ["singlet", "triplet"], "starts_relaxed": {"by the learned potential": 38, "by DFT, until clearly higher": 2}, "in_PBE0-D3(BJ)": {"bonds_to_the_centre": [{"ligand": "allyl", "count": 2, "binds": "by 3 of its 3 possible donor atoms", "distances_Å": {"Pd–C": [2.126, 2.17, 2.17]}, "sum_of_those_bonds'_orders": 0.99, "ligand's_intrinsic_charge_e": -0.31}], "angles_degrees": {"allyl–Pd–allyl": [180]}, "centre's_charge_e": {"intrinsic": 0.62, "Bader": 0.33}, "dipole_moment_D": 0.0, "highest_filled_level_eV": -5.94, "orbital_gap_eV": 5.53, "zero_point_energy_kJ_per_mol": 370.5, "entropy_at_298_K_J_per_mol_K": 366, "strongest_harmonic_infrared_bands_[cm⁻¹,km/mol]": [[468, 48], [911, 47], [1023, 22], [1552, 33], [3241, 21]], "atoms_Å": "Pd 0.000 0.000 0.000; C -1.659 -0.003 -1.398; C -1.593 1.217 -0.706; C -1.614 1.272 0.697; H -2.245 -0.826 -1.002; H -1.496 -0.014 -2.468; H -1.260 2.098 -1.249; H -2.197 0.554 1.264; H -1.418 2.213 1.193; C 1.659 0.005 1.398; C 1.596 -1.215 0.706; C 1.615 -1.270 -0.697; H 1.497 0.017 2.468; H 2.243 0.829 1.001; H 1.265 -2.096 1.249; H 2.196 -0.551 -1.265; H 1.420 -2.212 -1.193"}}, {"species": "Pd(allyl)", "name": "(allyl)palladium", "formula": "C3H5Pd", "spin": "doublet", "⟨S²⟩_in_ωB97M-V": 0.76, "spins_tried": ["doublet", "quartet"], "starts_relaxed": {"by the learned potential": 30, "by DFT, until clearly higher": 2}, "in_PBE0-D3(BJ)": {"bonds_to_the_centre": [{"ligand": "allyl", "count": 1, "binds": "by 3 of its 3 possible donor atoms", "distances_Å": {"Pd–C": [2.092, 2.245, 2.246]}, "sum_of_those_bonds'_orders": 1.2, "ligand's_intrinsic_charge_e": -0.33}], "centre's_charge_e": {"intrinsic": 0.33, "Bader": 0.16}, "centre's_intrinsic_spin_population": 0.34, "dipole_moment_D": 1.09, "highest_filled_level_eV": -4.54, "orbital_gap_eV": 2.78, "zero_point_energy_kJ_per_mol": 179.2, "entropy_at_298_K_J_per_mol_K": 316, "strongest_harmonic_infrared_bands_[cm⁻¹,km/mol]": [[786, 59], [823, 38], [1216, 31], [1517, 43], [3148, 14]], "atoms_Å": "Pd 0.000 0.000 0.000; C 0.575 1.596 1.469; C 1.636 1.114 0.678; C 1.698 1.282 -0.720; H -0.024 2.436 1.134; H 0.559 1.385 2.530; H 2.391 0.494 1.154; H 1.170 2.099 -1.199; H 2.512 0.840 -1.277"}}, {"species": "allyl", "name": "allyl radical", "formula": "C3H5", "smiles": "[CH2]C=C", "spin": "doublet", "⟨S²⟩_in_ωB97M-V": 0.783}], "notes_on_the_results": {"doubts": ["ωB97M-V's reaction energy is 36 kJ/mol below CCSD(T)'s 335 (both electronic), so the main value is unsure.", "The DFT code warned of allyl in CCSD(T) (reference not lowest), so that method's value is less sure."]}, "run_times": ["search over shapes, conformers and spins, with the learned potential OrbMol-v2, 3 runs (8 to 17 atoms): 19 to 140 s each on 4 vCPUs (AMD EPYC).", "PBE0-D3(BJ) relaxations and vibrations, in the DFT code (17 atoms): 342 s on 8 vCPUs (Intel Xeon).", "single points in four functionals, with PBE0's charges and bond orders, in the DFT code (17 atoms): 129 s on 8 vCPUs (AMD EPYC).", "PBE0-D3(BJ) relaxations and vibrations, in the DFT code, 2 runs (8 to 9 atoms): 36 to 248 s each on 4 vCPUs (AMD EPYC).", "single points in four functionals, with PBE0's charges and bond orders, in the DFT code, 2 runs (8 to 9 atoms): 14 to 230 s each on 4 vCPUs (AMD EPYC).", "PBE0 single points without and with spin–orbit coupling, in the DFT code, 3 runs (8 to 17 atoms): 6 to 67 s each on 4 vCPUs (AMD EPYC).", "CCSD(T) in a triple-zeta basis, and MP2 in a quadruple-zeta one, in the DFT code (17 atoms): 361 s on 16 vCPUs (AMD EPYC).", "CCSD(T) in a triple-zeta basis, and MP2 in a quadruple-zeta one, in the DFT code, 3 runs (8 to 9 atoms): 27 to 309 s each on 8 vCPUs (AMD EPYC).", "PBE0-D3(BJ) single points of the two unrelaxed fragments, in the DFT code (9 atoms): 15 s on 4 vCPUs (AMD EPYC)."]}